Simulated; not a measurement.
{"material": "amorphous SiO₂/largely crystalline HfO₂ with an oxide layer of Sm", "family": "dipole layers between amorphous silica and largely crystalline hafnia", "design": {"dopant": "Sm", "codopant": null, "share": 50}, "added_cations_1e14_per_cm2": {"Sm": 7.26}, "method": "Learned potentials made this structure. NEP89 quenched the two films, and PET-MAD relaxed them, and then, with every mass set to 25 u, melted the middle of the stack at 5000 K, held it at 3200 K for 4.5 ps, cooled it to 1400 K in 9 ps and then to 100 K, and relaxed it. r²SCAN in our DFT code at 500 eV (PAW, Γ point, dipole correction) then relaxed it for up to 12 steps, towards 0.12 eV/Å. Atoms tagged 0 stayed where the potentials put them, and those tagged 2 moved as one body. The undoped stacks' and crystalline oxides' values were calculated beforehand in our DFT code, with the same PAW files. A threshold shift is the vacuum step of a blank, which is the same stack with a layer of HfO₂, less this stack's. The learned potential is poor for open 4f shells, so it melted Y in place of Sm, and only the DFT relaxation tells the two apart. There Sm is trivalent, with its 4f electrons held in the core, so their levels are left out of the gap.", "check_against_measurements": "This method missed its check: for six elements, differences between mean shifts were 0.32 V off, where 0.25 was allowed and predicting no change gives 0.44. That supports a large change's direction, and not its size. The other quantities are unchecked. No measured shift was compared for Sm.", "limits": "There is no silicon channel, gate metal or fixed charge, and the layer was put at the interface by hand. The potentials have no explicit long-range electrostatics. PET-MAD's energies favour large dipoles more than r²SCAN's do, so it probably exaggerates differences between layers. The slab's free faces can set its gap. The melt's height is fixed by an assumed volume for each oxide, which the added thickness mostly repeats.", "note": "This is one small glass. Its step scatters from glass to glass by 0.6 to 1.2 V, depending on the layer, so only the mean of many is a prediction. A state's shares are as our DFT code divides it among the atoms, and another division would give other shares.", "caution": "Some of these results are doubtful; see the notes after them.", "zero_of_the_shifts": "The blank only adds HfO₂ to HfO₂, which should shift nothing, yet its vacuum step lies 0.26 ± 0.05 V from that of the stack with no layer, for an unknown cause. So the zero of these shifts is unsure by about that much, and those from the blank were mostly more negative than the measured ones.", "threshold_shift_of_all_cells_V": {"mean": -0.612, "standard_error": 0.08, "cells": 127, "mean_from_the_stack_with_no_layer": -0.344}, "r2SCAN": {"vacuum_step_hafnia_less_silica_eV": -1.604, "slab_gap_eV": 4.002, "highest_filled_state_shares": {"Si": 0.01, "O": 0.93, "Hf": 0.02, "Sm": 0.04}, "lowest_empty_state_shares": {"Si": 0.0, "O": 0.4, "Hf": 0.59, "Sm": 0.01}, "threshold_shift_V": -0.309, "largest_force_left_eV_per_angstrom": 0.136, "dopants": {"Sm": {"effective_coordination_number": 5.58, "oxygen_bond_angstrom": 2.323, "share_of_its_oxygens_on_Si": 0.36, "share_of_its_oxygens_on_Hf": 0.67}}, "Si_O_Si_bridges": 43, "oxygens_on_one_Si": 10, "O_O_bonds": 0}, "structure_from_the_learned_potentials": {"cell_angstrom": [10.5, 10.5, 29.0], "elements": "Si Si O O O O Si Si O Si Si Si O O Si O O O O O Si Si Si O Si Si O O Si Si O Si O O O O O Si Si O O O O O O O O O O O Si O Si O O O Si O O O Si O O O O O O O O Si Si O O O O O O O O Hf Hf O Hf Hf O O Hf O O Hf Hf O O O Hf O O O O O O O Hf O O Hf Hf Hf Hf O O Hf Hf O O O Hf Hf O O O O O O Hf O O Hf Hf O O O O Hf O O Hf O O O Hf O Hf O O Sm Sm O O Sm O O Sm O O O Sm Sm Sm O O Sm O O", "tags": "01010001011101111101010101100000111011110001101110110101101000011001101012222211222222211221121212121111111222211221222111212212121221111122111111111111111111111111", "positions_angstrom": [[0.085, 1.847, 6.093], [1.243, 8.448, 9.198], [5.733, 1.923, 8.756], [1.374, 4.438, 10.721], [9.48, 2.924, 5.462], [9.494, 8.159, 6.033], [8.336, 3.964, 6.089], [1.531, 0.235, 11.414], [6.788, 7.422, 5.803], [2.562, 3.3, 10.875], [6.906, 1.343, 9.737], [3.086, 8.737, 13.004], [6.843, 3.628, 5.514], [5.801, 4.089, 13.522], [4.769, 7.365, 11.076], [7.288, 7.815, 14.557], [5.84, 8.375, 11.778], [0.086, 0.148, 12.066], [8.656, 5.58, 5.984], [3.736, 5.731, 13.823], [0.212, 9.227, 6.384], [10.224, 4.479, 10.769], [4.4, 2.756, 8.36], [9.179, 6.08, 13.873], [8.275, 7.118, 6.465], [8.966, 7.138, 9.55], [1.764, 9.632, 10.199], [4.267, 8.167, 5.022], [3.259, 9.254, 5.772], [3.869, 7.798, 8.14], [1.657, 8.867, 5.661], [5.261, 3.991, 5.775], [8.423, 6.11, 16.308], [9.24, 5.596, 10.057], [0.494, 6.089, 19.911], [4.216, 2.88, 5.15], [2.0, 1.769, 11.058], [10.212, 4.856, 13.66], [2.246, 6.272, 14.138], [3.525, 3.344, 9.575], [1.594, 2.156, 5.544], [10.28, 0.24, 5.897], [2.362, 7.375, 8.568], [4.769, 7.718, 9.498], [2.625, 10.232, 12.583], [8.092, 7.309, 8.085], [8.315, 1.494, 8.962], [4.23, 8.888, 14.105], [9.711, 4.174, 12.275], [3.715, 9.208, 7.342], [8.647, 7.101, 15.037], [8.093, 8.008, 10.588], [5.203, 6.975, 5.701], [9.787, 8.266, 15.246], [8.313, 3.641, 7.669], [6.829, 2.124, 11.129], [7.157, 9.186, 11.188], [0.012, 2.103, 7.694], [0.008, 7.616, 9.793], [4.516, 6.73, 7.14], [3.172, 1.799, 5.821], [5.078, 5.465, 5.075], [3.427, 1.845, 7.432], [5.026, 5.823, 11.515], [9.891, 3.169, 9.95], [3.462, 0.288, 5.264], [4.916, 3.97, 7.387], [0.145, 0.678, 18.291], [6.724, 10.229, 10.031], [9.313, 2.744, 8.563], [4.584, 4.803, 12.744], [0.502, 9.185, 8.002], [0.24, 4.232, 18.064], [4.331, 4.32, 22.166], [1.854, 2.565, 23.923], [4.663, 6.07, 23.977], [9.913, 2.563, 23.978], [1.855, 6.067, 23.924], [5.619, 6.058, 20.175], [9.42, 9.584, 18.831], [3.22, 9.567, 22.45], [7.103, 9.568, 23.922], [5.808, 7.816, 23.552], [0.557, 4.312, 23.553], [4.331, 0.818, 22.166], [1.803, 7.818, 21.965], [0.556, 7.814, 23.552], [2.853, 7.635, 18.233], [5.827, 9.776, 16.213], [0.559, 0.813, 23.553], [8.471, 9.566, 22.45], [1.115, 10.371, 15.015], [5.578, 2.709, 19.816], [9.583, 0.814, 22.165], [6.188, 9.47, 14.263], [7.054, 7.813, 21.965], [5.65, 9.552, 20.004], [1.854, 9.565, 23.923], [8.063, 2.517, 20.312], [7.105, 6.069, 23.925], [7.986, 4.393, 18.343], [2.918, 9.691, 19.936], [6.767, 4.365, 19.905], [5.398, 4.597, 17.997], [1.955, 7.873, 13.844], [1.546, 7.836, 19.81], [1.486, 4.3, 19.793], [3.22, 6.069, 22.451], [5.806, 0.816, 23.553], [4.662, 9.566, 23.977], [7.101, 2.565, 23.922], [4.184, 6.112, 18.743], [1.439, 0.86, 19.879], [9.914, 6.064, 23.975], [1.803, 4.316, 21.967], [5.402, 7.69, 18.246], [8.47, 2.563, 22.451], [8.471, 6.064, 22.45], [4.66, 2.57, 23.978], [8.158, 9.63, 20.404], [7.736, 0.503, 14.796], [0.398, 2.604, 20.146], [9.581, 4.312, 22.166], [8.193, 2.575, 16.464], [3.221, 2.568, 22.45], [7.053, 0.816, 21.966], [2.904, 2.347, 19.778], [5.806, 4.318, 23.554], [6.81, 1.022, 16.565], [7.051, 4.318, 21.967], [8.143, 8.042, 18.405], [1.803, 0.818, 21.965], [9.582, 7.815, 22.163], [6.793, 7.833, 19.863], [0.366, 9.515, 20.266], [5.56, 2.566, 16.394], [6.583, 0.876, 19.916], [2.878, 4.505, 18.239], [4.332, 7.818, 22.164], [9.913, 9.564, 23.977], [4.296, 9.397, 18.301], [2.955, 6.074, 20.356], [4.259, 2.773, 18.07], [0.243, 8.117, 18.113], [7.641, 9.904, 12.559], [9.31, 2.532, 18.444], [7.002, 4.337, 16.368], [3.06, 9.861, 16.807], [3.342, 7.808, 11.711], [1.411, 8.495, 16.217], [3.526, 3.693, 12.141], [8.154, 6.105, 20.322], [9.349, 6.169, 18.398], [5.128, 0.83, 18.258], [1.943, 6.181, 15.727], [2.867, 2.374, 16.538], [3.203, 0.671, 15.109], [1.508, 4.068, 16.356], [9.717, 10.142, 13.963], [5.178, 0.832, 13.904], [7.868, 0.594, 18.298], [6.69, 2.08, 13.175], [10.422, 3.859, 14.884], [1.19, 5.449, 13.27]]}, "structure_after_r2SCAN": {"cell_angstrom": [10.5, 10.5, 29.0], "elements": "Si Si O O O O Si Si O Si Si Si O O Si O O O O O Si Si Si O Si Si O O Si Si O Si O O O O O Si Si O O O O O O O O O O O Si O Si O O O Si O O O Si O O O O O O O O Si Si O O O O O O O O Hf Hf O Hf Hf O O Hf O O Hf Hf O O O Hf O O O O O O O Hf O O Hf Hf Hf Hf O O Hf Hf O O O Hf Hf O O O O O O Hf O O Hf Hf O O O O Hf O O Hf O O O Hf O Hf O O Sm Sm O O Sm O O Sm O O O Sm Sm Sm O O Sm O O", "tags": "01010001011101111101010101100000111011110001101110110101101000011001101012222211222222211221121212121111111222211221222111212212121221111122111111111111111111111111", "positions_angstrom": [[0.085, 1.847, 6.093], [1.246, 8.469, 9.2], [5.733, 1.923, 8.756], [1.372, 4.538, 10.752], [9.48, 2.924, 5.462], [9.494, 8.159, 6.033], [8.336, 3.964, 6.089], [1.455, 0.328, 11.318], [6.788, 7.422, 5.803], [2.555, 3.377, 10.858], [6.924, 1.388, 9.72], [2.891, 8.794, 12.925], [6.843, 3.628, 5.514], [5.681, 4.298, 13.645], [4.708, 7.467, 11.074], [7.06, 7.97, 14.406], [5.76, 8.514, 11.765], [-0.02, 0.282, 11.895], [8.656, 5.58, 5.984], [3.596, 5.872, 13.795], [0.212, 9.227, 6.384], [10.219, 4.548, 10.725], [4.4, 2.756, 8.36], [9.054, 6.29, 13.712], [8.275, 7.118, 6.465], [8.951, 7.193, 9.547], [1.758, 9.708, 10.134], [4.267, 8.167, 5.022], [3.259, 9.254, 5.772], [3.869, 7.798, 8.14], [1.657, 8.867, 5.661], [5.261, 3.991, 5.775], [8.083, 6.245, 16.115], [9.237, 5.648, 10.012], [-0.01, 6.312, 19.931], [4.216, 2.88, 5.15], [1.971, 1.864, 11.021], [9.936, 4.934, 13.662], [2.128, 6.39, 14.206], [3.537, 3.387, 9.572], [1.594, 2.156, 5.544], [10.28, 0.24, 5.897], [2.362, 7.375, 8.568], [4.778, 7.753, 9.49], [2.474, 10.294, 12.515], [8.092, 7.309, 8.085], [8.341, 1.489, 8.956], [4.022, 8.942, 14.031], [9.658, 4.281, 12.217], [3.715, 9.208, 7.342], [8.41, 7.251, 14.888], [8.035, 8.04, 10.58], [5.203, 6.975, 5.701], [9.551, 8.383, 15.196], [8.313, 3.641, 7.669], [6.909, 2.234, 11.073], [7.114, 9.252, 11.136], [0.012, 2.103, 7.694], [-0.012, 7.686, 9.834], [4.516, 6.73, 7.14], [3.172, 1.799, 5.821], [5.078, 5.465, 5.075], [3.427, 1.845, 7.432], [4.996, 5.943, 11.557], [9.928, 3.223, 9.918], [3.462, 0.288, 5.264], [4.916, 3.97, 7.387], [-0.296, 0.875, 18.254], [6.696, 10.282, 9.978], [9.313, 2.744, 8.563], [4.487, 4.948, 12.763], [0.502, 9.185, 8.002], [-0.183, 4.503, 18.004], [3.823, 4.56, 22.155], [1.347, 2.804, 23.912], [4.156, 6.309, 23.966], [9.406, 2.802, 23.967], [1.347, 6.307, 23.913], [5.12, 6.249, 20.111], [8.955, 9.817, 18.817], [2.713, 9.806, 22.439], [6.596, 9.808, 23.911], [5.301, 8.055, 23.541], [0.049, 4.552, 23.542], [3.823, 1.057, 22.156], [1.295, 8.057, 21.954], [0.048, 8.053, 23.541], [2.366, 7.898, 18.314], [5.297, 10.123, 15.896], [0.052, 1.053, 23.542], [7.964, 9.805, 22.439], [1.021, 10.494, 14.928], [5.102, 2.945, 19.776], [9.076, 1.054, 22.154], [5.979, 9.636, 14.043], [6.546, 8.053, 21.954], [5.187, 9.787, 20.106], [1.347, 9.805, 23.912], [7.584, 2.757, 20.28], [6.597, 6.308, 23.914], [7.437, 4.622, 18.249], [2.419, 9.891, 20.104], [6.298, 4.58, 19.867], [4.86, 4.799, 17.857], [1.722, 7.888, 13.678], [1.02, 8.057, 19.846], [1.005, 4.557, 19.764], [2.712, 6.309, 22.44], [5.298, 1.056, 23.542], [4.155, 9.806, 23.966], [6.593, 2.805, 23.911], [3.691, 6.32, 18.702], [0.929, 1.114, 19.888], [9.406, 6.303, 23.964], [1.296, 4.556, 21.956], [4.897, 7.963, 18.279], [7.962, 2.803, 22.44], [7.963, 6.304, 22.439], [4.153, 2.809, 23.968], [7.68, 9.88, 20.382], [7.505, 0.558, 14.816], [-0.077, 2.85, 20.119], [9.073, 4.552, 22.156], [7.63, 2.787, 16.277], [2.713, 2.808, 22.439], [6.545, 1.055, 21.955], [2.44, 2.485, 19.723], [5.298, 4.557, 23.543], [6.402, 1.164, 16.501], [6.543, 4.557, 21.956], [7.622, 8.322, 18.358], [1.296, 1.058, 21.954], [9.074, 8.055, 22.152], [6.31, 8.053, 19.848], [-0.14, 9.755, 20.277], [5.007, 2.592, 16.273], [6.138, 1.105, 19.893], [2.409, 4.684, 18.268], [3.824, 8.058, 22.153], [9.406, 9.803, 23.966], [3.769, 9.635, 18.538], [2.465, 6.285, 20.337], [3.788, 2.955, 18.034], [-0.219, 8.363, 18.127], [7.583, 10.02, 12.478], [8.84, 2.782, 18.32], [6.411, 4.577, 16.119], [2.705, 10.171, 16.98], [3.252, 7.885, 11.635], [1.162, 8.677, 16.266], [3.499, 3.798, 12.139], [7.644, 6.345, 20.296], [8.866, 6.405, 18.3], [4.732, 0.998, 18.278], [1.957, 6.431, 15.815], [2.431, 2.568, 16.532], [3.203, 0.822, 15.122], [1.101, 4.264, 16.209], [9.589, 10.305, 13.875], [5.092, 0.953, 13.531], [7.424, 0.804, 18.25], [6.738, 2.265, 13.174], [9.79, 3.899, 14.862], [1.063, 5.29, 13.693]]}, "notes_on_the_results": {"known_limit": "Where our DFT code holds a lanthanide's 4f shell in the core, it uses pslibrary's PAW files with an added f projector. That projector was set by agreement with VASP, so a repeat in VASP isn't wholly independent. "}, "run_times": ["melt and quench of 2 cells with the learned potential PET-MAD, 64 runs (164 atoms): 2,172 to 5,386 s each on 4 vCPUs (AMD EPYC, Intel Xeon).", "r²SCAN relaxation in our DFT code, 128 runs (164 atoms): 154 to 1,190 s each on 16 vCPUs (AMD EPYC, Intel Xeon).", "HSE06 single point in our DFT code, 4 runs (164 atoms): 457 to 624 s each on 16 vCPUs (AMD EPYC)."]}